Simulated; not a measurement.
{"formula": "SrCuAs", "space_group": "P6_3/mmc", "property": "Seebeck coefficient against doping and temperature", "of": {"carriers": "holes"}, "method": {"name": "Boltzmann equation at a constant relaxation time, on r²SCAN's bands with spin–orbit coupling", "program": "The DFT code and BoltzTraP2 26.3.1", "known_error": "In our tests on six undoped semimetals at 300 K, it had the wrong sign in four, and missed the measured coefficients by 9 to 177 μV/K. In later tests with the DFT code on ScAs and WSi₂, whose bands overlap by over 1 eV, it had the right signs, and missed their small coefficients by up to 7 μV/K. In our tests on 18 doped crystals with gaps under 1 eV in r²SCAN, it missed 76 measured coefficients by 24 μV/K in the median, and nine in ten by under 100. Our checks add no k-points between the lines that a note describes, so a value can occasionally be off by several times what they show, above all where many bands cross near an edge, as in a supercell."}, "notes": ["The undoped values hang on the gap, and the coefficient above all on the assumption that electrons and holes have the same relaxation time.", "Each mass is that of one parabolic band with as many holes and the same conductivity or Seebeck coefficient. Those are of the holes alone, and count the undoped crystal's own among them.", "The values without an axis are for grains of all orientations side by side.", "While one sign of carrier conducts, the coefficient depends on how the relaxation time changes with energy, and not on its length. The second set of values has scattering in proportion to the density of states, which in doped crystals missed measurements by more, nearly always falling short, and sometimes had the wrong sign.", "Doping only moves the Fermi level in the static crystal's bands, which is crude at 10²¹ per cm³. Phonon drag and polarons are left out, and whether the crystal can be so doped or so heated isn't calculated."], "caution": "Some of these results are doubtful; see the notes after them.", "structure": {"cell": {"a": 4.248, "c": 8.566}, "sites": [["Sr", "2a", 0, 0, 0], ["Cu", "2c", "1/3", "2/3", 0.25], ["As", "2d", "1/3", "2/3", 0.75]], "relaxed_in": "r²SCAN", "starting_structure": "a calculated one from the Materials Project"}, "values": {"net_doping_per_cm3": [1e+18, 1e+19, 1e+20, 1e+21], "seebeck_coefficient_microvolt_per_K": {"300 K": [87, 152, 65, null], "600 K": [63, 91, 114, null], "900 K": [54, 65, 118, null]}, "seebeck_coefficient_with_scattering_by_density_of_states_microvolt_per_K": {"300 K": [125, 84, 32, null], "600 K": [117, 112, 62, null], "900 K": [107, 105, 79, null]}, "seebeck_coefficient_by_axis_microvolt_per_K": {"a": {"300 K": [87, 153, 66, null], "600 K": [69, 96, 116, null], "900 K": [64, 74, 122, null]}, "c": {"300 K": [82, 151, 58, null], "600 K": [0, 38, 99, null], "900 K": [null, null, 70, null]}}, "conductivity_over_relaxation_time_1e18_per_ohm_m_s": {"300 K": [0.62, 1.3, 10, null], "600 K": [3.2, 3.5, 10, null], "900 K": [7.4, 7.6, 12, null]}, "conductivity_over_relaxation_time_by_axis_1e18_per_ohm_m_s": {"a": {"300 K": [0.85, 1.7, 14, null], "600 K": [4.4, 4.8, 14, null], "900 K": [10, 10, 16, null]}, "c": {"300 K": [0.15, 0.32, 2.4, null], "600 K": [0.84, 0.89, 2.3, null], "900 K": [2.0, 2.0, 2.5, null]}}, "undoped_seebeck_coefficient_microvolt_per_K": {"300 K": 62, "600 K": 59, "900 K": 53}, "undoped_seebeck_coefficient_with_scattering_by_density_of_states_microvolt_per_K": {"300 K": 131, "600 K": 118, "900 K": 107}, "undoped_seebeck_coefficient_by_axis_microvolt_per_K": {"a": {"300 K": 63, "600 K": 65, "900 K": 62}, "c": {"300 K": 55, "600 K": -4, "900 K": null}}, "undoped_conductivity_over_relaxation_time_1e18_per_ohm_m_s": {"300 K": 0.59, "600 K": 3.2, "900 K": 7.3}, "undoped_conductivity_over_relaxation_time_by_axis_1e18_per_ohm_m_s": {"a": {"300 K": 0.81, "600 K": 4.3, "900 K": 10}, "c": {"300 K": 0.15, "600 K": 0.84, "900 K": 1.9}}, "undoped_carriers_of_each_sign_per_cm3": {"300 K": 3.6e+18, "600 K": 2.2e+19, "900 K": 5.7e+19}, "fermi_level_below_the_valence_band_top_eV": {"300 K": [0.02, 0.05, 0.2, null], "600 K": [0.05, 0.06, 0.18, null], "900 K": [0.09, 0.09, 0.17, null]}, "conductivity_mass_in_electron_masses": {"300 K": [0.23, 0.25, 0.27, null], "600 K": [0.26, 0.27, 0.28, null], "900 K": [0.29, 0.29, 0.31, null]}, "seebeck_mass_in_electron_masses": {"300 K": [0.31, 0.36, 0.48, null], "600 K": [0.44, 0.45, 0.49, null], "900 K": [0.49, 0.49, 0.5, null]}, "highest_power_factor_over_relaxation_time_1e10_W_per_m_K2_s": {"300 K": 4.8, "600 K": 14, "900 K": 23}, "doping_at_that_power_factor_per_cm3": {"300 K": 5e+19, "600 K": 1e+20, "900 K": 3e+20}, "seebeck_coefficient_at_that_power_factor_microvolt_per_K": {"300 K": 96, "600 K": 103, "900 K": 97}, "with_a_coefficient_of_at_least_100_microvolt_per_K": {"highest_power_factor_over_relaxation_time_1e10_W_per_m_K2_s": {"300 K": 4.8, "900 K": 23}, "doping_at_that_power_factor_per_cm3": {"300 K": 4e+19, "900 K": 3e+20}, "seebeck_coefficient_at_that_power_factor_microvolt_per_K": {"300 K": 101, "900 K": 100}}, "gap_of_these_bands_eV": 0.07}, "ground_state": {"method": "r²SCAN", "program": "dft", "energy_above_hull_meV_per_atom": 0, "magnetic_order": "none"}, "notes_on_the_results": {"notes": ["The undoped crystal's own electrons and holes change the coefficient by 10 μV/K or more up to 10¹⁹ per cm³ at 300 K, up to 10¹⁹ at 600 K and up to 10²⁰ at 900 K, and the second set's often at heavier doping and lower temperature too. Those values hang on the gap, and on giving electrons and holes the same relaxation time. r²SCAN usually makes a gap too narrow. HSE06 gives these bands a gap of 0.49 eV.", "The bands have a gap of 0.07 eV, against a gap of 0.11 eV without spin–orbit coupling. A narrow gap or an overlap can change much with the method, and these results with it.", "Within 0.3 eV of their top, the valence bands have maxima at Γ (one valley) and at Γ (one valley, 0.07 eV lower).", "The sums count the calculated bands' states within 1.2 eV of the band edges, with BoltzTraP2's limit on the Fermi function's argument (fd._FD_XMAX) set to 60. For the second set, our script finds the mean squared velocity at each energy in bins of 0.005 meV, on up to eight randomly shifted k-meshes.", "BoltzTraP2 interpolated the bands from 249 k-points that symmetry leaves distinct, and misses further points near the edges by about 1 meV. The crystal's lattice planes lie up to 8.6 Å apart, so each k-point near a band edge was put on a line of 20 across the zone, at right angles to those planes. As a check, the sums were repeated with lines of half as many, and with a Fourier series that is smoother from one line to the next, and on a coarser mesh of the interpolated bands, each time with other random shifts. That changes the given tables of Seebeck coefficients and conductivities by 5% or less, with a coefficient's size taken as at least 86 μV/K and at most 500. Any that it changes by over 5%, or doesn't give, is null, as is an axis's coefficient wherever its conductivity is. So is any mass or power factor that rests on one, or itself changes by over 10%, or whose best doping isn't settled.", "A Seebeck coefficient is also null where the Fermi level would lie over 0.5 eV beyond the gap, which wasn't calculated.", "The highest power factor is sought among the dopings of 10¹⁷ to 10²¹ per cm³ that give the coefficient the carriers' own sign, and leave the Fermi level within 0.5 eV of the gap. At 300 and 900 K its coefficient is under 100 μV/K in size, so the carriers' own conduction of heat would leave a poor thermoelectric.", "The remaining notes are on the crystal's structure and ground state.", "In r²SCAN, a gap as narrow as this crystal's is often half the real one, or less."]}, "run_times": {"this_property": ["r²SCAN+SOC single point with band energies, 3 runs (6 atoms, 196 k-points): from 8 s (bands at 36 k-points) to 14 s (bands at 91 k-points) on 16 vCPUs (AMD EPYC), summing to 31 s.", "r²SCAN+SOC single point with band energies, 2 runs (6 atoms, 196 k-points): 13 s (bands at 6 k-points) and 2.5 min (bands at 135 k-points) on 4 vCPUs.", "BoltzTraP2, band interpolation and Boltzmann transport, 4 runs (6 atoms, 7 bands): from 34 s to 57 s (both of those: 249 irreducible k-points) on 4 vCPUs (AMD EPYC), summing to 3.1 min.", "BoltzTraP2, band interpolation and search for valleys (6 atoms, 7 bands, 120 irreducible k-points): 14 s on 4 vCPUs (Intel Xeon).", "Together these used 33 vCPU-minutes."]}}